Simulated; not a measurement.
{"formula": "Ba8Au2Ge", "space_group": "Cm", "property": "magnetic moments under pressure", "method": {"name": "r²SCAN, from cells of slightly less and more volume with the shape and atoms relaxed, at 0 K", "program": "dft", "known_error": "In our tests of r²SCAN on three strongly magnetic metals, the net moment's fall with pressure was within 12% of the measured one in two of them, but three times too small in YFe₂, and in 29 crystals whose d ln m/d ln V was 1 or more, another meta-GGA found no magnetic order in half, and typically differed by a factor of two in the rest."}, "notes": ["The values leave out spin–orbit coupling.", "The remaining notes are on the crystal's structure and ground state.", "r²SCAN can give a metal moments that are too large, or that the real one lacks, and can choose the wrong order."], "caution": "Some of these results are doubtful; see the notes after them.", "structure": {"cell": {"a": 9.993, "b": 13.961, "c": 7.957, "beta": 107.3}, "sites": [["Ba", "2a", 0, 0, 0], ["Ba", "2a", 0.2775, 0, 0.5787], ["Ba", "4b", 0.1369, 0.3162, 0.7685], ["Ba", "4b", 0.3444, 0.3635, 0.3862], ["Ba", "4b", 0.433, 0.1407, 0.1432], ["Au", "4b", 0.143, 0.1768, 0.2929], ["Ge", "2a", 0.6654, 0, 0.038]], "relaxed_in": "r²SCAN", "starting_structure": "a calculated one from the Alexandria database"}, "values": {"log_moment_slope_with_log_volume": 0.61, "hydrostatic_bulk_modulus_GPa": 10.7}, "ground_state": {"method": "r²SCAN", "program": "dft", "energy_above_hull_meV_per_atom": 91, "magnetic_order": "ferromagnetic", "kind_of_order_is_decided_in_this_method": false}, "notes_on_the_results": {"notes": ["With 2% less and more volume (steps of 0.02 in ln V), and the shape and atoms relaxed, in the same magnetic order, the pressure changes by +0.22 and −0.21 GPa, which is a bulk modulus of 10.7 GPa. Each 1% of volume changes a by 0.35%, b by 0.05% and c by 0.49%, and the angles too.", "The integral of the spin density's size, which is 0.32 μB per atom, changes by −1.44% when squeezed and by +0.99% when stretched, so d ln m/d ln V is 0.61. The net moment changes by +0.043 and −0.036 μB per formula unit.", "Its elastic constants didn't settle whether the structure is mechanically stable, and these results are for it with its symmetry kept.", "The remaining notes are on the crystal's structure and ground state.", "The magnetic order is undecided, since the lowest states are too close to rank with confidence."]}, "run_times": {"this_property": ["r²SCAN relaxation in a fixed cell, 7 runs (11 atoms, 200 k-points, spin-polarised): from 2.1 min (3 steps) to 13 min (5 steps) on 16 vCPUs, summing to 50 min."]}}